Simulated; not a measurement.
{"formula": "ZnSe", "crystal": "ZnSe", "space_group": "F-43m", "property": "how much a point defect lowers the lattice thermal conductivity", "of": {"defect": "Sn on Se's site", "site": "4c (0.25, 0.25, 0.25)", "charge": 0, "unpaired_electrons": 2, "guest's_distance_from_that_site_in_r²SCAN_Å": 0.05, "masses_amu": {"Sn": 118.7, "Se": 79.0}, "1e20_per_cm3_as_percent_of_the_atoms": 0.23}, "series": ["Defects on Se's site in ZnSe, at a charge of 0, as scatterers of heat", "Sn on Se's site in ZnSe, at each charge, as a scatterer of heat", "Sn on Se's site in different crystals, at a charge of 0, as a scatterer of heat"], "method": {"programs": "VASP 6.6.1 for the forces, phono3py 4.13 for three-phonon scattering and the Boltzmann equation, FourPhonon 1.3 for four-phonon scattering, and our own scripts for the sum over the three lowest branches, isotope scattering (by Tamura's formula), relaxations, force constants and T-matrix", "steps": ["The defect's spin and starting structure were taken from a separate search of ours in VASP, among several structures.", "It was relaxed in r²SCAN in supercells of 64 and 216 sites, and from r²SCAN's structure in HSE06 and in PBEsol in 64, each at that method's own lattice constants, with its spin held. Since one k-point can distort a defect in the small supercell, r²SCAN relaxed it there with 4 symmetric ones, and the force that one alone then leaves was taken out of the other two methods' relaxations. Its distances and stretching constants are given for the large supercell in r²SCAN, and for the small one in the other two. ", "In each of those, force constants were calculated for the guest and its first neighbours, and for any far-moved or spin-bearing atoms and their neighbours, by moves of ±0.02 Å, with symmetry used for equivalent atoms. In r²SCAN's small supercell that was done for the nearest 17 atoms, out to about the second neighbours, and every method takes the outer ones' part from there. HSE06 and PBEsol take the change from the small supercell to the large one from r²SCAN. Further out, to about 11 Å, the change in the force constants comes from the defect's strain and the pure crystal's third-order constants.", "Each phonon's rate of scattering is the T-matrix's, which holds to all orders for one defect in an endless crystal (after Mingo and others, 2010). It's averaged over the defect's orientations, multiplied by the concentration, and added to the phonon's other rates. A rate that is given for a frequency is a weighted mean over the phonons within about 12% of it, each scaled to it as the fourth power (or within about 20% and as the square, for the pure crystal's). So near a sharp resonance it can be far from the rate at that very frequency. Mass and bonds interfere, so their separate parts don't add up to the whole. A resonance here is a frequency at which one scattering channel's phase shift rises through an odd multiple of π/2, where that channel scatters as strongly as it can. It may be sharp or very broad, and is counted only if the shift goes on by at least 0.1π before it falls back. The shifts are found with the crystal's spectrum smoothed over about 0.2% of its highest frequency, so a resonance that needs a sharper feature of that spectrum, such as a flat band's edge, isn't counted. In 200 tests on coarser grids of frequencies and wavevectors, 96% gave the same result within 3%. In the others the lowest resonance moved by up to 60%, or was found on only one grid.", "The pure crystal was relaxed in each method, at 0 K and with no thermal expansion. HSE06's was relaxed in r²SCAN with the hybrid's change in the forces and stress added, as found in a supercell of 64 atoms.", "Its harmonic force constants come from moving each atom by ±0.02 Å, in r²SCAN in a supercell of 216 atoms. HSE06's and PBEsol's are those, plus the method's own difference from r²SCAN in 64 atoms. Each supercell has one k-point, away from Γ, and a cutoff of 420 eV. The dipoles' long-range part has VASP's Born charges in PBEsol, and the electronic permittivity in r²SCAN from our DFT code. It's multiplied by 1.04 in HSE06 and 0.86 in PBEsol, as fitted to their distant force constants.", "Its third- and fourth-order constants were fitted to the forces in small, randomly shaken supercells, in r²SCAN and in PBEsol. HSE06 has no fit of its own. It takes r²SCAN's, with the third order multiplied by 0.97, the ratio of the two methods' cubic forces in one shaken supercell.", "The conductivity is the lattice's alone, with three-phonon, four-phonon and natural isotope scattering, and is a mean over directions unless one is named. Relaxation times were summed over a mesh of 29,791 wavevectors, except in the three lowest branches, which our own script summed over 6,000 distinct ones that crowd towards Γ. There the three- and four-phonon rates are interpolated, with the three-phonon ones near Γ calculated on meshes two and four times as fine. For longer waves than were calculated, both are taken to fall as the square of the frequency. What the full solution of the Boltzmann equation adds to the relaxation times' result was taken from a mesh of 9,261 wavevectors, and the tunnelling between branches was added."], "known_error": "This method missed our pass mark against measurements at 300 K. For 11 impurities that give few free carriers, r²SCAN's added thermal resistivity is typically off by a factor of 1.6, either way, where the mark was 1.5. The worst three are off by 2.5 to 3, and the conductivity itself typically by 22%. Of 21 pairs of their samples that differ clearly, 15 are in the right order. A twelfth impurity gave no result. The change in the force constants is cut off beyond the nearest atoms, in every method alike. Against r²SCAN's own forces for a frozen sound wave, on ten dopants, that put the bonds' part of the scattering off by about 10% in the middle of the acoustic band, and by a typical factor of 1.5 (2.7 at worst) at the lowest frequencies tested, either way. Against published calculations of 12 defects, r²SCAN's added resistivity is within 40% for nine. For three shallow dopants it's about two to four times smaller than theirs, which we haven't explained."}, "results": {"r²SCAN": {"mean_conductivity_at_300_K_W_per_m_K": {"pure": 18.6, "1e17 per cm³": 18.5, "1e18 per cm³": 17.8, "1e19 per cm³": 14.7, "1e20 per cm³": 8.35, "1e21 per cm³": 2.67}, "defects_per_cm3_that_lower_it_by": {"a tenth": 2.9e+18, "half": 7.4e+19}, "with_1e20_defects_per_cm3": {"fall_at_300_K_percent": 55, "added_thermal_resistivity_at_300_K_m_K_per_kW": 66, "conductivity_at_300_K_with_part_of_the_scattering_W_per_m_K": {"the change of mass alone": 17.8, "the change of the bonds alone": 8.77}, "other_conductivities_W_per_m_K": {"at 200 K": {"pure": 30.1, "with_defects": 10.9}, "at 400 K": {"pure": 13.2, "with_defects": 6.74}, "at 600 K": {"pure": 8.05, "with_defects": 4.79}, "with boundaries that limit free paths to 20 nm, at 300 K": {"pure": 4.23, "with_defects": 3.14}, "with boundaries that limit free paths to 100 nm, at 300 K": {"pure": 8.59, "with_defects": 5.08}, "with boundaries that limit free paths to 1000 nm, at 300 K": {"pure": 14.4, "with_defects": 6.58}}, "below_which_half_of_the_heat_is_carried_by_relaxation_times_at_300_K": {"frequency_THz": {"pure": 1.4}, "free_path_nm": {"pure": 110}}, "mean_scattering_rates_of_phonons_at_300_K_per_ns": {"0.5 THz": {"by_the_defects": 43, "by_their_mass_alone": 0.0067, "by_their_bonds_alone": 40, "in_the_pure_crystal": 4.4}, "1 THz": {"by_the_defects": 78, "by_their_mass_alone": 0.15, "by_their_bonds_alone": 81, "in_the_pure_crystal": 9.2}, "1.5 THz": {"by_the_defects": 75, "by_their_mass_alone": 1.6, "by_their_bonds_alone": 54, "in_the_pure_crystal": 32}, "2 THz": {"by_the_defects": 71, "by_their_mass_alone": 5.4, "by_their_bonds_alone": 64, "in_the_pure_crystal": 72}}}, "lowest_resonance": {"frequency_THz": 0.6}, "the_guest's_neighbours": [{"to": "1 Zn", "distance_Å": 2.53, "stretching_constant_eV_per_Å2": 5.6}, {"to": "2 Zn", "distance_Å": 2.62, "stretching_constant_eV_per_Å2": 2.7}, {"to": "1 Zn", "distance_Å": 2.69, "stretching_constant_eV_per_Å2": 3.0}], "Se's_neighbours_in_the_pure_crystal": [{"to": "4 Zn", "distance_Å": 2.45, "stretching_constant_eV_per_Å2": 3.9}], "principal_stiffnesses_against_moving_that_atom_alone_eV_per_Å2": {"Sn": [4.1, 6.0, 9.1], "Se in the pure crystal": [8.8, 8.8, 8.8]}}, "HSE06": {"no_result": "In HSE06 an atom moved 0.19 Å from its place in r²SCAN. "}, "PBEsol": {"no_result": "Relaxed in PBEsol with one k-point, it left r²SCAN's structure, so it was relaxed again with 4 symmetric ones. Its force constants, which have one k-point, then leave a distortion unstable, along which it gains under 1 meV with the symmetric ones. This defect's state depends on the k-points, so that may be the single one's doing, or a real distortion that the symmetric ones hide. Either way, no harmonic scattering rates can be given."}}, "agreement": "Fewer than two methods gave a result, so there's nothing to compare.", "structure": {"host": {"cell_in_Å": {"r²SCAN": {"a": 5.667}, "HSE06": {"a": 5.701}, "PBEsol": {"a": 5.64}}, "sites_in_r²SCAN": [["Zn", "4a", 0.0, 0.0, 0.0], ["Se", "4c", 0.25, 0.25, 0.25]], "starting_structure": "a measured one from the Crystallography Open Database"}, "the_guest's_place_in_r²SCAN_as_fractions_of_the_cell": [0.256, 0.256, 0.247], "nearby_atoms_in_r²SCAN_in_Å_from_the_guest_with_x_along_a_and_y_in_the_plane_of_a_and_b": [["Sn", 0.0, 0.0, 0.0], ["Zn", 1.4, 1.4, -1.58], ["Zn", 1.37, -1.53, 1.62], ["Zn", -1.53, 1.37, 1.62], ["Zn", -1.56, -1.56, -1.54], ["Se", 2.8, 2.8, -0.03], ["Se", 2.78, -2.85, 0.04], ["Se", -2.85, 2.78, 0.04], ["Se", 2.82, -0.02, 2.88], ["Se", -0.02, 2.82, 2.88], ["Se", -2.89, -0.01, -2.85], ["Se", -0.01, -2.89, -2.85], ["Se", -2.89, -2.89, 0.03], ["Se", -0.03, 2.88, -2.91], ["Se", 2.88, -0.03, -2.91], ["Se", -0.07, -2.95, 2.95], ["Se", -2.95, -0.07, 2.95]]}, "notes": {"on all the methods": ["These values are for this defect alone, spread at random, with no clusters or precipitates. The higher concentrations may be far more than the crystal can dissolve.", "Scattering by the defect's spin, or by its hopping between equivalent distortions, is left out.", "Spin–orbit coupling is left out.", "In r²SCAN, the added resistivity at 1e20 per cm³ changes by 3% without the finest mesh of wavevectors, by relaxation times, and by 6.3% if the second neighbours' own force constants come from the strain alone.", "The pure crystal's own force constants and scattering rates were calculated once beforehand, in 722 core-hours, which the runs below leave out."], "on r²SCAN": ["One distortion of the atoms around the defect is nearly unstable, with 4.4% of its stiffness in the pure crystal. Small errors in the force constants then matter much, so these values are rough."]}, "run_times": ["r²SCAN relaxation in VASP, 10 runs (64 to 216 atoms): 191 to 16,963 s each on 32 vCPUs (AMD EPYC, Intel Xeon).", "r²SCAN force constants in VASP, 10 runs (64 to 216 atoms): 1,065 to 16,210 s each on 32 vCPUs (AMD EPYC, Intel Xeon).", "the change in the force constants, and the supercell's stability, 12 runs: 2 s each on 4 vCPUs (AMD EPYC, Intel Xeon).", "the T-matrix, and the Boltzmann equation in phono3py, 2 runs: 329 to 436 s each on 16 vCPUs (AMD EPYC, Intel Xeon).", "the scattering's phase shifts, for any resonances, 2 runs: 106 to 115 s each on 16 vCPUs (Intel Xeon).", "HSE06 relaxation in VASP, 4 runs (64 atoms): 906 to 4,657 s each on 32 vCPUs (AMD EPYC, Intel Xeon).", "HSE06 single point, with the orbitals' phases, in VASP (64 atoms): 952 s on 32 vCPUs (Intel Xeon).", "HSE06 force constants in VASP, 4 runs (64 atoms): 2,691 to 4,163 s each on 32 vCPUs (AMD EPYC, Intel Xeon).", "PBEsol relaxation in VASP, 5 runs (64 atoms): 176 to 1,633 s each on 16 vCPUs (AMD EPYC).", "PBEsol force constants in VASP, 4 runs (64 atoms): 639 to 1,676 s each on 16 vCPUs (AMD EPYC).", "PBEsol relaxation in VASP, 6 runs (64 atoms): 856 to 1,768 s each on 32 vCPUs (AMD EPYC, Intel Xeon)."]}